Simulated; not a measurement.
{"formula": "Fe3CuSb8", "space_group": "P2/m", "property": "magnetic ground state among collinear orders", "method": {"name": "r²SCAN", "program": "dft", "known_error": "On metals of V to Ni other than oxides and halides in our tests, it told rightly whether a magnet has a net moment or is an antiferromagnet in 82 of 96, made strong magnets' net moments 14% too large on average, and gave moments to 13 of 22 that have no magnetic order. Its competing phases and elements may have used any of our builds. Put on one zero, their energies agreed within 0.13 meV per atom in nine of ten, but about one magnetic run in fifty ended in another state."}, "notes": ["The moments are spins alone, and a site's is that within a sphere whose radius is about 0.4 of its atom's shortest bond.", "A label such as Fe1 counts that element's sites, in the structure's order.", "The values with spin–orbit coupling rest on a further run, with no atom moved and the spins started along c. All the others leave it out.", "r²SCAN puts the magnetic metals Cr, Fe and Co too low in energy beside many of their compounds, so one that has been made can seem unstable, most of all where that element is among its competing phases.", "Plain r²SCAN's moments in the antiferromagnetic metals that we tested were about right where the measured ones are large, but 1 to 2 μB too high where those are about 2 μB or less. Plain r²SCAN also gives moments, small or large, to many metals that have no magnetic order."], "caution": "Some of these results are doubtful; see the notes after them.", "values": {"magnetic_order": "antiferromagnetic", "kind_of_order_is_decided_in_this_method": true, "net_moment_μB_per_formula_unit": 0.0, "site_moments_μB": {"Fe1": [2.1, -2.1], "Fe2": [1.52, -1.52], "Sb1": [0.03, -0.03]}, "with_spin_orbit": {"sizes_of_spin_moments_μB": {"Fe": {"from": 1.52, "to": 2.1}}}, "without_it_on_the_same_k_points": {"sizes_of_spin_moments_μB": {"Fe": {"from": 1.52, "to": 2.1}}}, "list_of_orders": [{"order": "spins opposed in none of the Fe1–Fe1 pairs at 3.42 Å, all of the Fe1–Fe2 pairs at 4.64 Å, all at 4.66 Å, none of the Fe2–Fe2 pairs at 6.50 Å and none at 6.53 Å", "energy_meV_per_magnetic_atom": -29}, {"order": "the ground state's order (spins opposed in none of the Fe1–Fe1 pairs at 3.42 Å, all of the Fe1–Fe2 pairs at 4.64 Å, all at 4.66 Å, none of the Fe2–Fe2 pairs at 6.50 Å and all at 6.53 Å)", "energy_meV_per_magnetic_atom": -28}, {"order": "spins opposed in none of the Fe1–Fe1 pairs at 3.42 Å, none of the Fe1–Fe2 pairs at 4.64 Å, all at 4.66 Å, all of the Fe2–Fe2 pairs at 6.50 Å and all at 6.53 Å", "energy_meV_per_magnetic_atom": -24}, {"order": "parallel spins", "energy_meV_per_magnetic_atom": 0}, {"order": "spins opposed in all of the Fe1–Fe1 pairs at 3.42 Å, half of the Fe1–Fe2 pairs at 4.64 Å, half at 4.66 Å, all of the Fe2–Fe2 pairs at 6.50 Å and none at 6.53 Å", "energy_meV_per_magnetic_atom": 15.9}]}, "structure": {"cell": {"a": 5.698, "b": 3.45, "c": 13.054, "beta": 90.04}, "sites": [["Fe", "1a", 0, 0, 0], ["Fe", "2n", 0.4973, 0.5, 0.7501], ["Cu", "1c", 0, 0, 0.5], ["Sb", "2m", 0.1974, 0, 0.6855], ["Sb", "2m", 0.2058, 0, 0.1792], ["Sb", "2n", 0.3028, 0.5, 0.928], ["Sb", "2n", 0.3161, 0.5, 0.4257]], "relaxed_in": "r²SCAN", "starting_structure": "a calculated one, made by putting other elements into a structure from the Materials Project or the Crystallography Open Database and relaxing it with the learned potential PET-OMat"}, "ground_state": {"method": "r²SCAN", "program": "dft", "energy_above_hull_meV_per_atom": 81}, "notes_on_the_results": {"notes": ["By their coarse meshes of k-points, the list's energies can be several meV off.", "Spins are parallel out to 3.45 Å, and opposed in all of the Fe1–Fe2 pairs at 4.65 Å and in all at 4.67 Å. The spins form alternating (001) layers, 3.3 to 6.5 Å apart.", "This is the lowest state found from 23 collinear starts. The list's distances and energies, per Fe, are from rougher runs with fewer k-points, on the structure relaxed from parallel spins. With the two compared states relaxed and with the full k-points, this state lies 34 meV per Fe below parallel spins. The order that is lowest in the list ends 4.1 meV per Fe above this one. The list leaves out further states, from −23 up."]}}